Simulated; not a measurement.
{"title": "Ga(CH₃)₃(g) + H* → Ga(CH₃)₂* + CH₄(g), at a surface P atom on H-covered In₀.₅Ga₀.₅P(001)-2×2", "sort": "exchange with a surface group", "process": "epitaxy on In₀.₅Ga₀.₅P from the vapour, or its doping, pretreatment or contamination", "equation": "Ga(CH₃)₃(g) + H* → Ga(CH₃)₂* + CH₄(g)", "surface": "H-covered In₀.₅Ga₀.₅P(001)-2×2: rows of P dimers. One atom of each dimer bears H. The site is a surface P atom. In the equation, * marks a group on the surface.", "molecules": ["trimethylgallium"], "series": [{"series": "exchange with a surface group, as the crystal changes (reaction: Ga(CH₃)₃(g) + H* → Ga(CH₃)₂* + CH₄(g); face: (001)-2×2; cover of the other sites: H; at a surface P atom)", "what_changes": "the crystal", "here": "In₀.₅Ga₀.₅P"}, {"series": "exchange with a surface group, as the reaction changes (crystal: In₀.₅Ga₀.₅P; face: (001)-2×2; cover of the other sites: H; at a surface P atom)", "what_changes": "the reaction", "here": "Ga(CH₃)₃(g) + H* → Ga(CH₃)₂* + CH₄(g)"}], "method": {"slab": "The slab has 7 atomic layers, and was built at the weighted mean of the r²SCAN+rVV10 lattice constants of GaP and InP. Its atoms are in one fixed random arrangement, apart from the site's, and other arrangements would give other values. Its lowest two layers are held, as is the underside's ending of H on three dangling bonds in four. The top's reconstruction and cover were chosen, and weren't tested against others. For this record DFT relaxed all but the 28 held atoms of the slab's 72 (Ga₁₂In₁₂P₃₂H₁₆), in a periodic cell of 11.32 by 11.32 Å at 90° (1.28 nm²) that is 27.5 Å high.", "dft": "Plane-wave PAW DFT in our DFT code, with a cutoff of 510 eV (around which the plane waves fade out), a 2×2 mesh of k-points shifted from Γ by 0.5 and 0.5 of a step, Gaussian smearing of 0.02 eV and a dipole correction. Each gas is one molecule in a box, at the same cutoff. Structures were converged on r²SCAN+rVV10's own forces, to 0.03 eV/Å unless a doubt says otherwise, by our optimiser, in which a learned potential only chooses the next point. Each energy is then a single point with a search for lower electronic states, magnetic ones included. The values in HSE06-D3(BJ), rev-vdW-DF2, RPBE and ωB97M-V are such single points on r²SCAN+rVV10's structures, and not those methods' own minima or saddles. RPBE has no dispersion term, so can put a state that dispersion binds, as it does a large adsorbed molecule, far too high.", "search": "Paths were searched with the potential PET-MAD (PET-MAD-S 1.6, learned from r²SCAN without spin), with D3(BJ) added. From 1 choice of reacting atoms it relaxed 112 poses with the bonds half made, tried to climb from 16 of them to saddles, and drove the bonds from 10 other starts, and found 10 paths, repeats included. 4 of the lowest paths were then tried in DFT. The record gives one that runs downhill from the gas if there is one, and otherwise the lowest, preferring those without side reactions. Each saddle has a negative curvature in DFT, and was followed down on both sides. A lower path, or another reaction altogether, may exist. Any barrier between the gas and the path's start wasn't searched for in DFT.", "zero_point_terms": "They are harmonic, from the vibrations of 18 atoms at and around the reacting bonds, with all the others held. Each is for r²SCAN+rVV10's own states, and needn't suit a method whose value is between others.", "warnings": "The optimiser's points go through the program's interface for dynamics, which can warn of a trajectory's energy whenever the search jumps to an unrelated structure. A real change of electronic state at a given structure shows against its single point, and is then listed as a doubt."}, "known_errors": ["This sort of step hasn't been checked against measurements. Where 17 of our saddles' energies from the gas were set against experiments, mostly for small molecules on silicon and metals, r²SCAN+rVV10 was off by 0.38 eV on average (70% of their mean size), and too low in 16. On the same structures the error was 0.30 eV (55%) in rev-vdW-DF2, 0.28 eV (51%) in RPBE.", "In 94 random steps of this kind, a second search with two to four times the tries found a path more than 0.1 eV lower, or one with no barrier, in 6, where barriers averaged 1.0 eV. Six slower ones hadn't ended, and neither search can find a mechanism that wasn't among its routes.", "On our structures, mostly of non-metals, VASP's single points repeated 133 of r²SCAN+rVV10's barriers to 0.008 eV on average (1% of their mean size), and 159 reaction energies to 0.012 eV (1%). A finer k-mesh moved such values by under 0.01 eV on average (under 1%), and by 0.17 eV at most.", "Energies are electronic ones, extrapolated to no smearing, with no zero-point, thermal or entropy terms and no spin–orbit coupling. They hold for this slab and coverage, and the slab's size wasn't varied for this case."], "reacting_bonds": {"site_and_mechanism": "the molecule's C atom bonds to the surface group's H atom, and the rest of the molecule stays on the surface", "bonds_to_form": ["C74–H71"], "bonds_to_break": ["Ga73–C74", "P4–H71"], "pairs_that_the_search_drew_together": ["Ga73–P4"]}, "outcome": "One saddle was found on the path.", "values": [{"quantity": "barrier", "definition": "The energy of the saddle less that of the path's start.", "eV": {"r²SCAN+rVV10": 0.98, "HSE06-D3(BJ)": 1.02, "rev-vdW-DF2": 0.93, "RPBE": 0.75, "ωB97M-V": 1.29}, "agreement": "The slab's 4 methods with dispersion span 0.36 eV, or 37% of r²SCAN+rVV10's value.", "zero_point_term_to_add_eV": {"r²SCAN+rVV10": -0.07}}, {"quantity": "saddle's energy from the gas", "definition": "The energy of the saddle less that of the reactants apart. It's negative where the saddle lies below the gas's level.", "eV": {"r²SCAN+rVV10": -0.01, "HSE06-D3(BJ)": -0.13, "rev-vdW-DF2": 0.07, "RPBE": 0.81, "ωB97M-V": 0.29}, "agreement": "The slab's 4 methods with dispersion disagree on the sign, and span 0.42 eV.", "zero_point_term_to_add_eV": {"r²SCAN+rVV10": -0.02}}, {"quantity": "reverse barrier", "definition": "The energy of the saddle less that of the path's end.", "eV": {"r²SCAN+rVV10": 1.28, "HSE06-D3(BJ)": 1.31, "rev-vdW-DF2": 1.26, "RPBE": 1.24, "ωB97M-V": 1.54}, "agreement": "The slab's 4 methods with dispersion span 0.28 eV, or 22% of r²SCAN+rVV10's value.", "zero_point_term_to_add_eV": {"r²SCAN+rVV10": -0.14}}, {"quantity": "largest rise", "definition": "Each method's own largest rise from one state to a later one, between the reactants and the products, among the states that it calculated. In r²SCAN+rVV10 it's from the path's start to the saddle.", "eV": {"r²SCAN+rVV10": 0.98, "HSE06-D3(BJ)": 1.02, "rev-vdW-DF2": 0.93, "RPBE": 0.81, "ωB97M-V": 1.29}, "agreement": "The slab's 4 methods with dispersion span 0.36 eV, or 37% of r²SCAN+rVV10's value.", "zero_point_term_to_add_eV": {"r²SCAN+rVV10": -0.07}}, {"quantity": "adsorption energy", "definition": "The energy of the path's start less that of the reactants apart. It's negative where the gas binds, before it reacts. Only places near the reacting sites were searched.", "eV": {"r²SCAN+rVV10": -0.99, "HSE06-D3(BJ)": -1.15, "rev-vdW-DF2": -0.85, "RPBE": 0.06, "ωB97M-V": -1.0}, "agreement": "The slab's 4 methods with dispersion agree on the sign, and span 0.30 eV, or 30% of r²SCAN+rVV10's value. RPBE, without dispersion, has the opposite sign to r²SCAN+rVV10.", "zero_point_term_to_add_eV": {"r²SCAN+rVV10": 0.04}}, {"quantity": "reaction energy", "definition": "The energy of the products apart less that of the reactants apart. It's negative where the step releases energy. The surface after was relaxed from this path's end, and may not be in its lowest form.", "eV": {"r²SCAN+rVV10": -1.07, "HSE06-D3(BJ)": -1.21, "rev-vdW-DF2": -1.02, "RPBE": -0.57, "ωB97M-V": -1.01}, "agreement": "The slab's 4 methods with dispersion agree on the sign, and span 0.20 eV, or 19% of r²SCAN+rVV10's value. RPBE, without dispersion, has the same sign as r²SCAN+rVV10.", "zero_point_term_to_add_eV": {"r²SCAN+rVV10": 0.06}}, {"quantity": "reaction energy to the lowest product found", "definition": "The same equation's energy, to the lowest product of a separate search over sites and conformers, which a learned potential proposed and DFT relaxed. No path to that product was calculated. This case's series take this value. In it P1 is bonded to P3, Ga12, In9 and Ga73; P4 is bonded to P5, Ga12, Ga73 and In14; Ga73 is bonded to C78, C82, P4 and P1.", "eV": {"r²SCAN+rVV10": -1.55, "HSE06-D3(BJ)": -1.66, "rev-vdW-DF2": -1.47, "RPBE": -0.98, "ωB97M-V": -1.4}, "agreement": "The slab's 4 methods with dispersion agree on the sign, and span 0.26 eV, or 17% of r²SCAN+rVV10's value. RPBE, without dispersion, has the same sign as r²SCAN+rVV10."}, {"quantity": "reaction energy before anything leaves", "definition": "The energy of the path's end less that of the reactants apart.", "eV": {"r²SCAN+rVV10": -1.29, "HSE06-D3(BJ)": -1.43, "rev-vdW-DF2": -1.19, "RPBE": -0.42, "ωB97M-V": -1.25}, "agreement": "The slab's 4 methods with dispersion agree on the sign, and span 0.24 eV, or 19% of r²SCAN+rVV10's value. RPBE, without dispersion, has the same sign as r²SCAN+rVV10.", "zero_point_term_to_add_eV": {"r²SCAN+rVV10": 0.12}}, {"quantity": "desorption energy of what leaves", "definition": "The energy of the products apart less that of the path's end. It includes the surface's relaxation afterwards, and no barrier to it was searched for.", "eV": {"r²SCAN+rVV10": 0.22, "HSE06-D3(BJ)": 0.22, "rev-vdW-DF2": 0.17, "RPBE": -0.15, "ωB97M-V": 0.25}, "agreement": "The slab's 4 methods with dispersion agree on the sign, and span 0.08 eV, or 36% of r²SCAN+rVV10's value. RPBE, without dispersion, has the opposite sign to r²SCAN+rVV10.", "zero_point_term_to_add_eV": {"r²SCAN+rVV10": -0.06}}], "rate_constants": {"about": "log₁₀ of rates in s⁻¹ over one saddle at one site, by harmonic transition-state theory. Each takes its method's energies, and r²SCAN+rVV10's quantum vibrations of the atoms that the zero-point terms cover, with those under 50 cm⁻¹ raised to that. The spread is that of the methods with dispersion. It isn't the whole error, since tunnelling, other paths, anharmonic motion and the other atoms' entropy are left out. None is given where a barrier is too low for the theory, or from a molecule that the method binds by under 3kT. They haven't been checked against measurements, and aren't rates of growth or etching.", "tables": [{"of": "From the gas over the saddle. It's for a free site and an ideal gas at 1 Torr, and holds while adsorbed molecules mostly desorb again. None is given where they would mostly fill the site.", "rates": [{"celsius": 400, "log10_per_second": {"r²SCAN+rVV10": 0.1, "HSE06-D3(BJ)": 1.0, "rev-vdW-DF2": -0.5, "RPBE": -6.1, "ωB97M-V": -2.1}, "spread_in_decades": 3.1}, {"celsius": 550, "log10_per_second": {"r²SCAN+rVV10": 0.2, "HSE06-D3(BJ)": 0.9, "rev-vdW-DF2": -0.3, "RPBE": -4.9, "ωB97M-V": -1.6}, "spread_in_decades": 2.5}, {"celsius": 700, "log10_per_second": {"r²SCAN+rVV10": 0.3, "HSE06-D3(BJ)": 0.9, "rev-vdW-DF2": -0.2, "RPBE": -4.0, "ωB97M-V": -1.3}, "spread_in_decades": 2.2}]}, {"of": "From the path's start over the saddle. The molecule can desorb instead, so this doesn't rank gases by how readily they react.", "rates": [{"celsius": 400, "log10_per_second": {"r²SCAN+rVV10": 5.8, "HSE06-D3(BJ)": 5.5, "rev-vdW-DF2": 6.2, "RPBE": null, "ωB97M-V": 3.5}, "spread_in_decades": 2.7}, {"celsius": 550, "log10_per_second": {"r²SCAN+rVV10": 7.1, "HSE06-D3(BJ)": 6.8, "rev-vdW-DF2": 7.4, "RPBE": null, "ωB97M-V": 5.2}, "spread_in_decades": 2.2}, {"celsius": 700, "log10_per_second": {"r²SCAN+rVV10": 8.0, "HSE06-D3(BJ)": 7.7, "rev-vdW-DF2": 8.2, "RPBE": null, "ωB97M-V": 6.4}, "spread_in_decades": 1.8}]}, {"of": "Backwards from the path's end over the saddle. The molecule can desorb instead, so this doesn't rank gases by how readily they react.", "rates": [{"celsius": 400, "log10_per_second": {"r²SCAN+rVV10": null, "HSE06-D3(BJ)": null, "rev-vdW-DF2": null, "RPBE": null, "ωB97M-V": 0.7}}]}]}, "states": {"about": "All of these are r²SCAN+rVV10's, unless a key names another method. An atom's number is its place in the cell, and a bonded neighbour is any atom within about 1.3 times the sum of the covalent radii, which at a saddle can be a mere contact. Energies count from the surface before the step, with any arriving gas far away. An imaginary wavenumber is from DFT's curvature along a direction that the optimiser's model gave, so its size is a lower limit. Stiff vibrations are the harmonic ones above 1300 cm⁻¹, of the atoms around the reacting bonds alone. Bader's charges are left out where their basins were doubtful, and on a slab with covalent bonds between like atoms, where their signs can mislead. Löwdin's are on another scale, and are too positive by the electrons that their orbitals miss, as their mean shows. A slab's gap and edges are those of the whole thin slab at its k-points, surface states and underside included, so they aren't the material's own. Those points omit Γ, so they can overstate even the slab's gap, and serve only to compare states. Where a molecule has no bound empty level, its LUMO is a state of its box. The dipole is the whole cell's, and is positive where its positive end is on top.", "in_order": [{"state": "the surface before the step", "is": "a minimum", "lengths_Å": {"P4–H71": 1.41}, "stiff_vibrations_per_cm": [2398], "bonded_neighbours_Å": {"P4": "H71 1.41, P5 2.23, Ga12 2.43, In14 2.59", "H71": "P4 1.41"}, "loewdin_charges_e": {"P4": 0.12, "H71": 0.06, "mean of all atoms": 0.03}, "gap_eV": {"r²SCAN+rVV10": 1.76, "HSE06-D3(BJ)": 2.25}, "band_edges_from_the_vacuum_eV": {"r²SCAN+rVV10": {"highest_filled": -5.1, "lowest_empty": -3.34}, "HSE06-D3(BJ)": {"highest_filled": -5.35, "lowest_empty": -3.1}}, "dipole_e_Å": -0.21}, {"state": "the arriving gas", "is": "a molecule of GaC₃H₉", "lengths_Å": {"Ga73–C74": 1.96}, "bonded_neighbours_Å": {"Ga73": "C78 1.96, C74 1.96, C82 1.96", "C74": "H76 1.09, H77 1.09, H75 1.09, Ga73 1.96"}, "loewdin_charges_e": {"Ga73": 0.96, "C74": -0.8, "mean of all atoms": 0.03}, "homo_lumo_gap_eV": {"r²SCAN+rVV10": 5.45, "HSE06-D3(BJ)": 6.18}}, {"state": "the path's start", "is": "a minimum", "energy_eV": -0.99, "lengths_Å": {"C74–H71": 3.36, "Ga73–C74": 1.98, "P4–H71": 1.41, "Ga73–P4": 4.04}, "bonded_neighbours_Å": {"P4": "H71 1.41, P5 2.22, Ga12 2.43, In14 2.59", "H71": "P4 1.41", "Ga73": "C74 1.98, C78 1.98, C82 2.01, P5 2.54", "C74": "H76 1.09, H75 1.09, H77 1.09, Ga73 1.98"}, "loewdin_charges_e": {"P4": 0.11, "H71": 0.07, "Ga73": 0.68, "C74": -0.77, "mean of all atoms": 0.03}, "gap_eV": {"r²SCAN+rVV10": 1.77, "HSE06-D3(BJ)": 2.27}, "dipole_e_Å": -0.44, "other_bonds_since_the_reactants": "P5–Ga73 formed"}, {"state": "the saddle", "is": "a saddle", "energy_eV": -0.01, "lengths_Å": {"C74–H71": 1.49, "Ga73–C74": 2.16, "P4–H71": 1.66, "Ga73–P4": 3.4}, "angles_deg": {"Ga73–C74–H71": 76, "P4–H71–C74": 168}, "imaginary_wavenumber_per_cm": 986, "bonded_neighbours_Å": {"P4": "H71 1.66, P5 2.22, Ga12 2.41, In14 2.56", "H71": "P4 1.66", "Ga73": "C78 1.97, C82 1.98, C74 2.16, P5 2.47", "C74": "H76 1.09, H75 1.09, H77 1.11, Ga73 2.16"}, "loewdin_charges_e": {"P4": -0.05, "H71": 0.16, "Ga73": 0.69, "C74": -0.75, "mean of all atoms": 0.03}, "gap_eV": {"r²SCAN+rVV10": 1.74, "HSE06-D3(BJ)": 2.24}, "dipole_e_Å": -0.21, "other_bonds_since_the_reactants": "P5–Ga73 formed"}, {"state": "the path's end", "is": "a minimum", "energy_eV": -1.29, "lengths_Å": {"C74–H71": 1.09, "Ga73–C74": 3.05, "P4–H71": 3.23, "Ga73–P4": 3.66}, "bonded_neighbours_Å": {"P4": "P5 2.23, Ga12 2.39, In14 2.55", "H71": "C74 1.09", "Ga73": "C78 1.94, C82 1.96, P5 2.33", "C74": "H75 1.09, H76 1.09, H77 1.09, H71 1.09"}, "loewdin_charges_e": {"P4": -0.2, "H71": 0.18, "Ga73": 0.74, "C74": -0.63, "mean of all atoms": 0.03}, "gap_eV": {"r²SCAN+rVV10": 1.7, "HSE06-D3(BJ)": 2.19}, "dipole_e_Å": 0.09, "other_bonds_since_the_reactants": "P5–Ga73 formed"}, {"state": "the surface after the step", "is": "a minimum", "lengths_Å": {"Ga73–P4": 3.63}, "bonded_neighbours_Å": {"P4": "P5 2.23, Ga12 2.38, In14 2.54", "Ga73": "C78 1.94, C82 1.95, P5 2.31"}, "loewdin_charges_e": {"P4": -0.19, "Ga73": 0.76, "mean of all atoms": 0.03}, "gap_eV": {"r²SCAN+rVV10": 1.69, "HSE06-D3(BJ)": 2.17}, "band_edges_from_the_vacuum_eV": {"r²SCAN+rVV10": {"highest_filled": -4.73, "lowest_empty": -3.04}, "HSE06-D3(BJ)": {"highest_filled": -4.98, "lowest_empty": -2.81}}, "dipole_e_Å": 0.02, "other_bonds_since_the_reactants": "P5–Ga73 formed"}, {"state": "the leaving gas", "is": "a molecule of CH₄", "lengths_Å": {"C74–H71": 1.09}, "bonded_neighbours_Å": {"H71": "C74 1.09", "C74": "H77 1.09, H75 1.09, H76 1.09, H71 1.09"}, "loewdin_charges_e": {"H71": 0.21, "C74": -0.65, "mean of all atoms": 0.04}, "homo_lumo_gap_eV": {"r²SCAN+rVV10": 9.73, "HSE06-D3(BJ)": 10.18}}]}, "structures": {"about": "Positions in Å of the reacting groups and the atoms that hold them, with the vacuum along +z. The slab is periodic in its plane, so two bonded atoms may be printed a cell apart. The minima and saddles are r²SCAN+rVV10's.", "the path's start": "P4 6.33 4.93 15.07; P5 4.82 6.56 15.14; Ga12 5.46 2.96 13.94; In14 8.48 5.98 14.08; H71 6.47 4.63 16.45; Ga73 4.30 7.50 17.44; C74 6.04 7.36 18.35; H75 6.23 6.34 18.70; H76 6.88 7.65 17.72; H77 6.05 8.01 19.23; C78 2.77 6.41 18.04; H79 2.40 6.78 19.01; H80 1.93 6.46 17.34; H81 3.04 5.36 18.18; C82 3.76 9.30 16.72; H83 3.04 9.15 15.91; H84 3.27 9.88 17.50; H85 4.60 9.88 16.34", "the saddle": "P4 6.35 4.89 15.20; P5 4.87 6.53 15.10; Ga12 5.49 3.00 13.98; In14 8.41 5.93 14.10; H71 6.27 5.17 16.83; Ga73 4.76 6.75 17.56; C74 6.45 5.60 18.25; H75 6.48 4.53 18.48; H76 7.46 5.98 18.09; H77 6.10 6.06 19.19; C78 3.16 5.83 18.26; H79 3.06 6.04 19.32; H80 2.25 6.17 17.76; H81 3.24 4.75 18.13; C82 5.18 8.63 18.00; H83 4.78 9.32 17.26; H84 4.76 8.90 18.97; H85 6.26 8.78 18.05", "the path's end": "P4 6.39 4.81 15.41; P5 4.93 6.46 15.04; Ga12 5.55 3.07 14.01; In14 8.32 5.87 14.13; H71 6.57 7.26 17.51; Ga73 4.06 7.06 17.11; C74 6.69 7.63 18.53; H75 6.81 6.78 19.20; H76 7.60 8.24 18.55; H77 5.85 8.24 18.85; C78 3.77 5.66 18.44; H79 4.15 5.98 19.41; H80 2.70 5.47 18.54; H81 4.27 4.74 18.14; C82 3.48 8.92 17.10; H83 2.83 9.06 16.23; H84 2.94 9.23 18.00; H85 4.34 9.58 16.96"}, "run_times": ["relaxations with the learned potential PET-MAD and D3(BJ) (72 atoms): 20 s on 8 vCPUs (AMD EPYC).", "search for the step's paths with the learned potential PET-MAD and D3(BJ), 2 runs (85 atoms): 1,639 to 1,776 s each on 16 vCPUs (AMD EPYC).", "r²SCAN+rVV10 relaxation in our DFT code, with the learned potential PET-MAD choosing the steps, 11 runs (72 to 85 atoms): 34 to 192 s each on 16 vCPUs (AMD EPYC, AMD EPYC 9755, Intel Xeon, Intel Xeon 6975P-C, Intel Xeon Platinum 8259CL).", "r²SCAN+rVV10 single point in our DFT code, with a search for lower electronic states, 14 runs (72 to 85 atoms): 65 to 344 s each on 16 vCPUs (AMD EPYC, Intel Xeon).", "r²SCAN+rVV10 relaxation of a molecule in our DFT code, with the learned potential PET-MAD choosing the steps, 2 runs (5 to 13 atoms): 19 to 53 s each on 8 vCPUs (AMD EPYC, Intel Xeon).", "r²SCAN+rVV10 single point of a molecule in our DFT code, with a search for lower electronic states, 2 runs (5 to 13 atoms): 30 to 33 s each on 8 vCPUs (AMD EPYC, Intel Xeon).", "r²SCAN+rVV10 search for saddles and their ends in our DFT code, with the learned potential PET-MAD choosing the steps (85 atoms): 1,952 s on 16 vCPUs (AMD EPYC 9755).", "search for the lowest product with the learned potential PET-MAD and D3(BJ), 2 runs (85 atoms): 272 to 328 s each on 16 vCPUs (AMD EPYC).", "rev-vdW-DF2 single point in our DFT code, with a search for lower electronic states, 3 runs (72 to 80 atoms): 47 to 126 s each on 16 vCPUs (AMD EPYC, Intel Xeon).", "RPBE single point in our DFT code, with a search for lower electronic states, 3 runs (72 to 80 atoms): 37 to 115 s each on 16 vCPUs (AMD EPYC, Intel Xeon).", "HSE06-D3(BJ) single point in our DFT code, with a search for lower electronic states, 2 runs (80 atoms): 19 to 20 s each on one H100.", "ωB97M-V single point in our DFT code, with a search for lower electronic states, 2 runs (80 atoms): 50 s each on one H100.", "rev-vdW-DF2 single point of a molecule in our DFT code, with a search for lower electronic states, 2 runs (5 to 13 atoms): 15 to 21 s each on 8 vCPUs (AMD EPYC, Intel Xeon).", "RPBE single point of a molecule in our DFT code, with a search for lower electronic states, 2 runs (5 to 13 atoms): 14 to 22 s each on 8 vCPUs (AMD EPYC, Intel Xeon).", "HSE06-D3(BJ) single point of a molecule in our DFT code, with a search for lower electronic states, 2 runs (5 to 13 atoms): 15 to 25 s each on 8 vCPUs (AMD EPYC, Intel Xeon).", "ωB97M-V single point of a molecule in our DFT code, with a search for lower electronic states, 2 runs (5 to 13 atoms): 45 to 55 s each on 8 vCPUs (AMD EPYC, Intel Xeon).", "HSE06-D3(BJ) single point in our DFT code, with a search for lower electronic states (72 atoms): 24 s on one H200.", "ωB97M-V single point in our DFT code, with a search for lower electronic states (72 atoms): 42 s on one H200.", "rev-vdW-DF2 single points on 4 structures in our DFT code, with a search for lower electronic states (85 atoms): 417 s on 16 vCPUs (Intel Xeon).", "RPBE single points on 4 structures in our DFT code, with a search for lower electronic states (85 atoms): 199 s on 16 vCPUs (AMD EPYC).", "HSE06-D3(BJ) single points on 4 structures in our DFT code, with a search for lower electronic states (85 atoms): 1,629 s on 16 vCPUs (AMD EPYC).", "ωB97M-V single points on 4 structures in our DFT code, with a search for lower electronic states (85 atoms): 11,536 s on 16 vCPUs (Intel Xeon).", "r²SCAN+rVV10 force constants by finite differences in our DFT code, 5 runs (72 to 85 atoms): 246 to 2,906 s each on 16 vCPUs (AMD EPYC, AMD EPYC 9755, Intel Xeon).", "r²SCAN+rVV10 force constants by finite differences in our DFT code, 2 runs (5 to 13 atoms): 83 to 217 s each on 8 vCPUs (AMD EPYC, Intel Xeon)."]}